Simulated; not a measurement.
{"formula": "C15H18N2O3", "space_group": "P-1", "property": "band gap", "method": {"name": "HSE06, without phonons or spin–orbit coupling, but for the values that name the coupling", "program": "dft", "known_error": ""}, "notes": ["Coordinates of k are in the reciprocal axes of the conventional cell."], "structure": {"cell": {"a": 7.802, "b": 8.518, "c": 10.783, "alpha": 83.66, "beta": 74.15, "gamma": 66.53}, "sites": [["C", "2i", 0.0289, 0.2878, 0.4791], ["C", "2i", 0.0442, 0.8282, 0.3102], ["C", "2i", 0.0888, 0.6922, 0.396], ["C", "2i", 0.1161, 0.0194, 0.6542], ["C", "2i", 0.1872, 0.1374, 0.4407], ["C", "2i", 0.1926, 0.4002, 0.7727], ["C", "2i", 0.2319, 0.003, 0.5287], ["C", "2i", 0.2523, 0.3745, 0.9907], ["C", "2i", 0.3346, 0.7373, 0.1272], ["C", "2i", 0.3369, 0.3051, 0.8531], ["C", "2i", 0.3793, 0.1138, 0.8529], ["C", "2i", 0.3915, 0.3355, 0.0738], ["C", "2i", 0.4004, 0.7255, 0.9895], ["C", "2i", 0.4358, 0.7208, 0.5711], ["C", "2i", 0.477, 0.6631, 0.2068], ["H", "2i", -0.0002, 0.3923, 0.4107], ["H", "2i", 0.07, 0.8637, 0.11], ["H", "2i", 0.0552, 0.3862, 0.8143], ["H", "2i", 0.1469, 0.9182, 0.7248], ["H", "2i", 0.1386, 0.3298, 0.0428], ["H", "2i", 0.2047, 0.571, 0.3635], ["H", "2i", 0.1633, 0.5371, 0.7687], ["H", "2i", 0.1829, 0.5145, 0.988], ["H", "2i", 0.2784, 0.1244, 0.3435], ["H", "2i", 0.2471, 0.3492, 0.6747], ["H", "2i", 0.2503, 0.0901, 0.9042], ["H", "2i", 0.3179, 0.675, 0.6006], ["H", "2i", 0.413, 0.7164, 0.3039], ["H", "2i", 0.4231, 0.0666, 0.7544], ["H", "2i", 0.4637, 0.7543, 0.6564], ["H", "2i", 0.4345, 0.3789, 0.4826], ["H", "2i", 0.4945, 0.0388, 0.9002], ["H", "2i", 0.5122, 0.5244, 0.2143], ["O", "2i", 0.1045, 0.8286, 0.951], ["O", "2i", 0.3293, 0.3563, 0.1908], ["O", "2i", 0.3909, 0.8615, 0.4842], ["N", "2i", 0.1478, 0.8144, 0.1791], ["N", "2i", 0.2866, 0.7635, 0.9066]], "relaxed_in": "r²SCAN+rVV10", "starting_structure": "a measured one from the Crystallography Open Database"}, "values": {"band_gap_eV": 2.85, "gap_type": "indirect, but nearly direct", "valence_top_at": "zone-boundary point k = (0.5, 0, 0.5)", "conduction_bottom_at": "zone-boundary point k = (0, 0, 0.5)", "least_direct_gap_eV": 2.87, "least_direct_gap_at": "zone-boundary point k = (0, 0, 0.5)", "band_gap_with_spin_orbit_eV": 2.85}, "ground_state": {"method": "r²SCAN+rVV10", "program": "dft", "energy_above_hull_meV_per_atom": 232, "band_gap_eV": 1.59, "magnetic_order": "none"}, "notes_on_the_results": {"notes": ["Spin–orbit coupling doesn't change the gap in r²SCAN on this structure, and so is taken not to change HSE06's.", "The remaining notes are on the crystal's structure and ground state.", "Its volume ends 8% smaller than in the measured structure from which it began. The calculation leaves out thermal and zero-point expansion."]}, "run_times": {"this_property": ["HSE06 single point with band energies (76 atoms, 18 k-points, bands at 6 k-points): 47 s on 32 vCPUs (Intel Xeon).", "r²SCAN single point, 2 runs (76 atoms): 12 s (18 k-points) and 52 s (75 k-points) on 16 vCPUs (Intel Xeon).", "r²SCAN single point with band energies, 2 runs (76 atoms, 18 k-points): 14 s (bands at 7 k-points) and 21 s (bands at 94 k-points) on 16 vCPUs.", "r²SCAN+SOC single point with band energies (76 atoms, 18 k-points, with a search for the band edges over many further k-points): 19 s on 16 vCPUs (AMD EPYC).", "Together these used 57 vCPU-minutes.", "Of these, the runs added for a study of the band edges with spin–orbit coupling (methods run: r²SCAN, r²SCAN+SOC) used 31 vCPU-minutes.", "A calculation may also rest on runs that weren't added for it."]}}